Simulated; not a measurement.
{"formula": "Y5As2O10Cl", "space_group": "C2/m", "property": "relaxed structure and formation energy", "method": {"name": "r²SCAN", "program": "dft", "known_error": "On oxides and halides in our tests, it missed measured formation enthalpies by 0.07 eV per atom and volumes by 1% on average. Its competing phases and elements may have used any of our builds. Put on one zero, their energies agreed within 0.13 meV per atom in nine of ten, but about one magnetic run in fifty ended in another state."}, "notes": ["A learned potential took the relaxation's first steps, and DFT finished it. No distortion of lower symmetry was looked for, except any that an order of spins or orbitals brings, so the crystal may be unstable against one.", "The hull is built from a list of measured and predicted phases of these elements, in the same method. Most of those were relaxed by a learned potential and then loosely by DFT, which in a few left the potential's cell as it was.", "In our tests the cohesive energies of 22 transition metals missed by 0.4 eV per atom on average, and a compound carries its elements' errors in proportion.", "A label such as Y1 counts that element's sites, in the structure's order.", "Our list of phases has no other structure of this formula, so none was compared.", "The gap in r²SCAN is typically 20 to 30% too narrow, by our tests."], "values": {"formation_energy_eV_per_atom": -3.147, "energy_above_hull_meV_per_atom": 0, "cohesive_energy_eV_per_atom": 6.26, "band_gap_eV": 3.62, "gap_is_direct": false, "least_direct_gap_eV": 3.77, "density_g_per_cm3": 5.05, "volume_Å3_per_atom": 14.42, "magnetic_order": "none", "dimensions_of_bonding": 3, "is_polar": false, "nearest_neighbours_Å": {"As–O": 1.76, "Y–O": 2.2, "As–Cl": 3.06}, "neighbours": {"Y1": "8 O (4 at 2.35 and 4 at 2.45 Å) [YO₈ cube]", "Y2": "6 O (2 at 2.25, 2 at 2.26 and 2 at 2.40 Å) and 1 Cl at 3.42 Å", "Y3": "6 O at 2.20 to 2.42 Å and 2 Cl at 3.30 Å", "As": "3 O (1 at 1.76 and 2 at 1.80 Å) [AsO₃ trigonal pyramid]", "O1": "1 As at 1.76 Å and 2 Y at 2.23 and 2.42 Å", "O2": "4 Y at 2.20 to 2.35 Å", "O3": "1 As at 1.80 Å and 3 Y (1 at 2.40, 1 at 2.41 and 1 at 2.45 Å)", "Cl": "2 As at 3.06 Å and 6 Y (4 at 3.30 and 2 at 3.42 Å)"}, "shortest_distances_of_other_pairs_Å": {"Y–As": 3.3, "Y–Y": 3.52}, "lowest_mixture_of_other_formulas": [{"formula": "Y5As4O12Cl3", "space_group": "P2/c", "share_of_atoms": 0.444, "formation_energy_eV_per_atom": -2.721, "structure_is_by_analogy": true}, {"formula": "Y2O3", "space_group": "Ia-3", "share_of_atoms": 0.407, "formation_energy_eV_per_atom": -3.871, "structure_is_from": "the Materials Project"}, {"formula": "YAsO4", "space_group": "I4_1/amd", "share_of_atoms": 0.133, "formation_energy_eV_per_atom": -2.621, "structure_is_from": "the Materials Project"}, {"formula": "As", "share_of_atoms": 0.015}], "energy_above_that_mixture_meV_per_atom": -11}, "structure": {"cell": {"a": 11.945, "b": 5.522, "c": 8.693, "beta": 115.13}, "sites": [["Y", "2a", 0, 0, 0], ["Y", "4i", 0.257, 0, 0.8793], ["Y", "4i", 0.4987, 0, 0.2907], ["As", "4i", 0.2143, 0, 0.3947], ["O", "4i", 0.3657, 0, 0.4094], ["O", "8j", 0.1198, 0.2524, 0.9115], ["O", "8j", 0.1415, 0.2379, 0.2424], ["Cl", "2c", 0, 0, 0.5]], "relaxed_in": "r²SCAN", "before_relaxation": {"source": "a guess, made by putting other elements into another crystal's structure, and relaxing or resizing it with learned potentials", "space_group": "C2/m", "cell": {"a": 11.917, "b": 5.525, "c": 8.688, "beta": 114.75}, "sites": [["Y", "2a", 0, 0, 0], ["Y", "4i", 0.2574, 0, 0.8791], ["Y", "4i", 0.4975, 0, 0.2904], ["As", "4i", 0.2137, 0, 0.3954], ["O", "4i", 0.3661, 0, 0.4117], ["O", "8j", 0.12, 0.2524, 0.9115], ["O", "8j", 0.1412, 0.2387, 0.2428], ["Cl", "2c", 0, 0, 0.5]]}}, "notes_on_the_results": {"notes": ["Through its 8 O, Y1 shares edges with 10 Y and 2 As. Through its 6 O and 1 Cl, Y2 shares edges with 9 Y, and corners with 3 Y and 2 As. Through its 6 O and 2 Cl, Y3 shares a face with 1 Y, edges with 6 Y, and corners with 6 Y and 4 As. Through its 3 O, As shares an edge with 1 Y, and corners with 6 Y.", "The formation energy is relative to hcp Y (ferromagnetic in r²SCAN, unlike the real metal; the moments lower that metal by about 40 meV per Y atom), black As (not its usual form), O₂ molecules and Cl₂ molecules.", "The relaxed crystal is itself among the listed phases, one built by analogy with a form of Nd₅As₂O₁₀Cl.", "No moments survive from a start with parallel spins.", "The band gap is indirect, from a point near k = (0, 0.2, 0) to the zone-boundary point k = (1, 0, −0.5). The least direct gap lies at Γ. Here k is in the reciprocal axes of the conventional cell."]}, "run_times": {"relaxation_and_ground_state": ["The learned potential PET-MAD, first guess at the structure, which DFT may not use (18 atoms): 12 s on 4 vCPUs (Intel Xeon).", "r²SCAN single point (18 atoms, 45 k-points, spin-polarised): 19 s on 4 vCPUs (Intel Xeon).", "r²SCAN single point (18 atoms, 192 k-points): 16 s on 16 vCPUs (AMD EPYC).", "r²SCAN relaxation (18 atoms, 45 k-points, 6 steps): 8 s on 16 vCPUs (Intel Xeon).", "r²SCAN single point with band energies (18 atoms, 45 k-points, bands at 78 k-points): 9 s on 16 vCPUs (AMD EPYC).", "r²SCAN single point with band energies (18 atoms, 45 k-points, bands at 30 k-points): 15 s on 4 vCPUs (AMD EPYC).", "Together these used 12 vCPU-minutes."]}}